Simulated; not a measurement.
{"formula": "YBiSe3", "space_group": "P2_1/m", "property": "Bader charges", "method": {"name": "r²SCAN+rVV10, with Bader's analysis of the density", "program": "our DFT code", "known_error": "In our tests on over 100 crystals, our DFT code's and VASP's mean charges of an element differed by 0.01 e in the median, and by about 0.3 e at most, in perchlorates, where our DFT code's match a calculation with all the electrons."}, "notes": ["Sites are numbered by element in the order of the structure's list, and are given only where an element's atoms differ by 0.05 e or more.", "A Bader charge is not an oxidation state: in a salt it's usually smaller, and in an alloy it also counts how the atoms share the space.", "Our own script averages the atoms' charges, and gives any maximum of the density on a bond between two like atoms of a non-metal or metalloid to those atoms.", "The values leave out spin–orbit coupling.", "The remaining notes are on the crystal's structure and ground state.", "Without spin–orbit coupling, the gap in r²SCAN+rVV10 of a compound of Pb, Bi or Po can be far wider than the real one, as it is in PbTe and Bi₂Te₃.", "With spin–orbit coupling a gap in r²SCAN+rVV10 is usually too narrow, so it needn't be nearer the real one than the gap without."], "structure": {"cell": {"a": 7.117, "b": 4.118, "c": 10.389, "beta": 100.81}, "sites": [["Y", "2e", 0.235, 0.25, 0.4784], ["Bi", "2e", 0.3505, 0.25, 0.8555], ["Se", "2e", 0.5559, 0.25, 0.3531], ["Se", "2e", 0.748, 0.25, -0.0154], ["Se", "2e", 0.9761, 0.25, 0.6638]], "relaxed_in": "r²SCAN+rVV10", "starting_structure": "a calculated one from the Alexandria database"}, "values": {"mean_charges_e": {"Y": 1.96, "Bi": 1.16, "Se": -1.04}, "charges_of_unlike_sites_e": {"Se1": -1.22, "Se2": -0.68, "Se3": -1.22}, "mean_basin_volumes_Å3": {"Y": 15.2, "Bi": 24.3, "Se": 36.6}}, "ground_state": {"method": "r²SCAN+rVV10", "program": "our DFT code", "energy_above_hull_meV_per_atom": 36, "magnetic_order": "none"}, "run_times": {"this_property": ["Our DFT code, r²SCAN+rVV10 single point with Bader charges (10 atoms, 144 k-points): 11 s on 16 vCPUs (AMD EPYC)."]}}